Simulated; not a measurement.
{"material": "AlN with Ca on 8.33% of the cation sites and Si on 8.33% of the cation sites, as a (0001) film at +3% biaxial strain", "series": ["AlN with 4 X on cation sites and 4 Si on cation sites, in a cell of 48 formula units, as a film at +3% strain: the element X changes", "AlN with 4 Ca on cation sites and 4 X on cation sites, in a cell of 48 formula units, as a film at +3% strain: the element X changes", "AlN with 4 Ca on cation sites and 4 Si on cation sites, in a cell of 48 formula units, as a film: the strain changes", "AlN with n Ca on cation sites and n Si on cation sites, in a cell of 48 formula units, as a film at +3% strain: the number n changes"], "method": "Plane-wave PAW DFT in our DFT code, with static nuclei, in a neutral periodic cell of 48 formula units, Al40Ca4Si4N48. Structures were searched with the learned potential PET-MAD, which also proposed the steps, and relaxed on r²SCAN+rVV10's forces at the k-point (¼, ¼, ¼). Values in r²SCAN, PBEsol and LDA are each relaxed again in that functional, on its own lattice, and HSE06's are single points on the r²SCAN+rVV10 structures. Energies, gaps and charges are taken on four k-points that include Γ, after a search for lower electronic states, which also tries spin in the main method, and in the others if the gap is narrow. A gap is between the last filled and the first empty level there, a defect's included. The smooth cutoff is centred at 570 eV, or 510 eV in HSE06. The film is a bulk cell with no surfaces, whose plane is held at this strain from the same composition's stress-free wurtzite phase (positive is tensile). Its height is free. The cations are in one fixed quasi-random arrangement. Coordinations are Hoppe's effective ones, with their weighted bond lengths. The dopants' and vacancies' sites aren't searched again in the reversed state, so it can differ in energy. Uniform reversal is a climbing elastic band on which the columns of atoms along c are held in step. The atoms are otherwise free. A barrier is its top over the starting state. That top wasn't tested for a second unstable direction, so a lower way may lie beside it. The polarisation is half the charge that a reversal moves along c, by Berry phases. Those phases, and the images' and the reversed state's energies, are at (¼, ¼, ¼). The steepest slope is the field along c at which the band's own path would run downhill throughout. Nothing is relaxed in a field, so it only estimates the intrinsic coercive field. Real films switch by nuclei and moving walls, at lower fields. The free path holds no atoms, and its barrier depends on the cell's size. It was searched with PET-MAD, on which its way between the saddles rests. The other methods have only the saddle that is highest in the main one.", "known_errors": ["The checks against measurements give mean differences, for r²SCAN+rVV10 unless another method is named. Our marks were set beforehand. A value's is in brackets, and changes between compositions or stresses have to be within 50% of their size, with 80% going the right way.", "The polarisation, against the remanent one of AlScN, AlBN, AlYN, AlGdN, GaScN and ZnMgO films: 7% off on 15 values (mark 10%); the changes are 37% off; 6 of 6 go the right way. This met our marks.", "The steepest slope of a uniform reversal's energy against its polarisation, in stress-free cells, against alloy films' coercive fields: 4.0 times as large on 9 values (mark 50%). This missed our marks. In clamped AlScN it's 6 times. Films switch by nuclei and moving walls.", "That slope's relative changes, against those of coercive fields: the changes are 39% off; 12 of 14 go the right way. This met our marks.", "Barriers have no measured values. Other dopants weren't checked, nor the effects of vacancies.", "VASP's r²SCAN+rVV10 differs by 1% on 6 barriers (of 228 meV per formula unit on average).", "In undoped crystals, on 24 barriers (of 409 meV per formula unit on average), the differences from the RPA are 3% for r²SCAN+rVV10, 4% for r²SCAN, 8% for PBEsol, 4% for LDA and 2% for HSE06.", "The free path is searched twice, the second time harder, and the lower sound one is kept. ", "Our DFT code warns that the Berry phases' mesh is coarse, but 2×2×4 k-points changed 7 polarisations by 0.2% at most.", "Another quasi-random arrangement of the dopants changed 12 uniform barriers by 4% on average, and 19 meV per formula unit at most."], "starting_state": {"r²SCAN+rVV10": {"a_A": 3.235, "c_A": 4.926, "c_over_a": 1.523, "mean_u": 0.3909, "least_and_most_buckling_of_a_column_A": [0.28, 0.67], "volume_per_cation_site_A3": 22.32, "by_element": {"Al": {"coordination": 3.9, "bond_A": 1.917, "bader_charge_e": 2.49}, "Ca": {"coordination": 4.1, "bond_A": 2.256, "bader_charge_e": 1.44}, "Si": {"coordination": 3.9, "bond_A": 1.804, "bader_charge_e": 3.1}, "N": {"coordination": 3.7, "bond_A": 1.907, "bader_charge_e": -2.45}}, "mean_stress_in_the_plane_GPa": 10.9}, "gap_eV": {"r²SCAN+rVV10": 3.33, "HSE06": 4.11}}, "uniform_reversal": {"by the layered hexagonal structure": {"motion": "Each buckled layer flattens, and buckles the other way.", "barrier_meV_per_formula_unit": {"r²SCAN+rVV10": 253.8, "r²SCAN": 262.5, "PBEsol": 212.4, "LDA": 210.3, "HSE06": 252.5}, "polarisation_uC_per_cm2": {"r²SCAN+rVV10": 118.7, "r²SCAN": 118.8, "PBEsol": 117.0, "LDA": 118.5}, "steepest_slope_as_a_field_there_and_back_MV_per_cm": {"r²SCAN+rVV10": [27.5, 27.8], "r²SCAN": [28.3, 28.5], "PBEsol": [23.5, 23.7], "LDA": [23.9, 24.0]}, "reversed_state's_energy_meV_per_formula_unit": {"r²SCAN+rVV10": 3.0, "r²SCAN": 3.0, "PBEsol": 3.0, "LDA": 3.1}, "r²SCAN+rVV10": {"anions'_mean_travel_against_the_cations_A": 1.078, "effective_charge_of_an_anion_over_that_travel_e": -3.07, "images": {"charge_switched_uC_per_cm2": [0.0, 7.7, 18.4, 33.8, 54.2, 82.2, 119.3, 157.8, 186.2, 205.9, 219.7, 230.0, 237.5], "energy_meV_per_formula_unit": [0.0, 14.5, 53.2, 110.7, 173.6, 229.2, 254.0, 227.6, 169.4, 106.8, 54.2, 17.0, 3.0], "largest_force_left_eV_per_A": 0.03}}, "top": {"r²SCAN+rVV10": {"a_A": 3.235, "c_A": 4.311, "c_over_a": 1.333, "mean_u": 0.501, "least_and_most_buckling_of_a_column_A": [-0.02, 0.01], "volume_per_cation_site_A3": 19.54, "by_element": {"Al": {"coordination": 4.0, "bond_A": 1.895, "bader_charge_e": 2.52}, "Ca": {"coordination": 4.7, "bond_A": 2.164, "bader_charge_e": 1.36}, "Si": {"coordination": 4.3, "bond_A": 1.824, "bader_charge_e": 3.16}, "N": {"coordination": 3.9, "bond_A": 1.895, "bader_charge_e": -2.48}}, "mean_stress_in_the_plane_GPa": -14.9}, "gap_eV": {"r²SCAN+rVV10": 3.5, "HSE06": 4.22}}}}, "lowest_free_path_found": {"search": "PET-MAD relaxed 10 paths, towards 1 reversed state. The one that was kept, by its r²SCAN+rVV10 top, began as the route by the layered hexagonal structure, taken by single columns. It has 21 high summits in PET-MAD, of which r²SCAN+rVV10 refined 1.", "barrier_meV_per_formula_unit": {"r²SCAN+rVV10": 69.0, "r²SCAN": 66.9, "PBEsol": 65.3, "LDA": 67.4, "HSE06": 66.7}, "r²SCAN+rVV10": {"barrier_eV_per_cell": 3.31, "barrier_over_the_lowest_uniform_one": 0.27, "columns_at_the_top": {"under a fifth of the way": 9, "on their way": 1, "over four fifths of the way": 14}}, "top": {"r²SCAN+rVV10": {"a_A": 3.235, "c_A": 4.956, "c_over_a": 1.532, "mean_u": 0.518, "least_and_most_buckling_of_a_column_A": [-0.64, 0.68], "volume_per_cation_site_A3": 22.46, "by_element": {"Al": {"coordination": 3.9, "bond_A": 1.91, "bader_charge_e": 2.49}, "Ca": {"coordination": 4.1, "bond_A": 2.265, "bader_charge_e": 1.44}, "Si": {"coordination": 3.9, "bond_A": 1.814, "bader_charge_e": 3.1}, "N": {"coordination": 3.6, "bond_A": 1.903, "bader_charge_e": -2.45}}, "mean_stress_in_the_plane_GPa": 9.4}, "gap_eV": {"r²SCAN+rVV10": 3.21, "HSE06": 3.98}}}, "changes": {"from": "AlN with Ca on 8.33% of the cation sites and Si on 8.33% of the cation sites, as a (0001) film at 0% biaxial strain", "the barrier to uniform reversal by the layered hexagonal structure, in meV per formula unit": {"r²SCAN+rVV10": -213.3, "r²SCAN": -209.5, "PBEsol": -206.9, "LDA": -215.7, "HSE06": -211.3, "methods_agree_on_the_sign": "yes"}, "the barrier on the lowest free path found, in meV per formula unit": {"r²SCAN+rVV10": -11.4, "r²SCAN": -10.4, "PBEsol": -11.3, "LDA": -12.2, "HSE06": -10.2, "methods_agree_on_the_sign": "yes"}, "the polarisation that reverses by the layered hexagonal structure, in μC/cm²": {"r²SCAN+rVV10": -14.1, "r²SCAN": -13.7, "PBEsol": -14.7, "LDA": -15.3, "methods_agree_on_the_sign": "yes"}}, "r²SCAN+rVV10_structure_at_the_top_by_the_layered_hexagonal_structure": {"cell_A": [[9.705, 0.0, 0.0], [0.0, 11.206, 0.0], [0.0, 0.0, 8.623]], "fractional_positions": {"Al": "0.0023 0.0007 0.9785; 0.1647 0.2474 0.9768; 0.9977 0.1693 0.2222; 0.1655 0.4165 0.2179; 0.9962 0.0012 0.4665; 0.1628 0.2543 0.4673; 0.9964 0.1672 0.7222; 0.1580 0.4087 0.7257; 0.0018 0.4995 0.9715; 0.1622 0.7524 0.9714; 0.0000 0.6629 0.2236; 0.1658 0.9162 0.2245; 0.0000 0.4995 0.4731; 0.1595 0.7467 0.4758; 0.9959 0.6642 0.7223; 0.1582 0.9202 0.7213; 0.3296 0.9968 0.9763; 0.4953 0.2527 0.9756; 0.3315 0.1686 0.2238; 0.4970 0.4208 0.2196; 0.4984 0.2528 0.4692; 0.3285 0.1629 0.7223; 0.3290 0.4985 0.9566; 0.5028 0.7441 0.9710; 0.5008 0.9139 0.2231; 0.5085 0.7432 0.4752; 0.5058 0.9183 0.7218; 0.8346 0.2558 0.9714; 0.6648 0.1727 0.2218; 0.6714 0.9997 0.4695; 0.8319 0.2509 0.4726; 0.6678 0.1657 0.7224; 0.8392 0.4170 0.7220; 0.6701 0.5007 0.9676; 0.8389 0.7468 0.9744; 0.8336 0.9170 0.2211; 0.6704 0.5013 0.4779; 0.8362 0.7521 0.4709; 0.6804 0.6714 0.7220; 0.8381 0.9166 0.7232", "Ca": "0.3348 0.9997 0.4726; 0.5068 0.4123 0.7229; 0.3328 0.6772 0.7259; 0.6664 0.0027 0.9733", "Si": "0.3329 0.6606 0.2204; 0.3285 0.4988 0.4846; 0.8354 0.4180 0.2229; 0.6709 0.6625 0.2242", "N": "0.9983 0.0036 0.2234; 0.1629 0.2524 0.2197; 0.9977 0.1697 0.4686; 0.1691 0.4224 0.4649; 0.9976 0.0059 0.7223; 0.1606 0.2470 0.7255; 0.9955 0.1683 0.9766; 0.1656 0.4158 0.9764; 0.9922 0.4941 0.2240; 0.1752 0.7415 0.2229; 0.9972 0.6616 0.4647; 0.1447 0.9050 0.4646; 0.0004 0.4984 0.7216; 0.1406 0.7605 0.7261; 0.0012 0.6614 0.9821; 0.1627 0.9158 0.9825; 0.3326 0.0010 0.2122; 0.4972 0.2550 0.2246; 0.3290 0.1896 0.4705; 0.4943 0.4282 0.4584; 0.3306 0.9943 0.7392; 0.4980 0.2264 0.7218; 0.3306 0.1679 0.9770; 0.4976 0.4245 0.9894; 0.3276 0.5053 0.2339; 0.5021 0.7297 0.2250; 0.3329 0.6585 0.4552; 0.5211 0.9007 0.4610; 0.3113 0.4911 0.7073; 0.5291 0.7568 0.7239; 0.3313 0.6621 0.9927; 0.4815 0.9008 0.9849; 0.6692 0.0040 0.2344; 0.8340 0.2633 0.2253; 0.6668 0.1717 0.4656; 0.8342 0.4171 0.4623; 0.6730 0.0013 0.7061; 0.8329 0.2543 0.7199; 0.6673 0.1933 0.9782; 0.8369 0.4205 0.9836; 0.6789 0.5015 0.2234; 0.8269 0.7443 0.2253; 0.6737 0.6627 0.4541; 0.8364 0.9150 0.4683; 0.6931 0.5131 0.7235; 0.8385 0.7511 0.7205; 0.6714 0.6648 0.9931; 0.8545 0.9043 0.9767"}}, "run_times": ["one route's r²SCAN+rVV10 relaxations and elastic bands in our DFT code, with starts and steps from PET-MAD (96 atoms): 783 s on 8 vCPUs (Intel Xeon).", "a search for paths with PET-MAD, and its r²SCAN+rVV10 saddles in our DFT code, 2 runs (96 atoms): 3,008 to 8,537 s each on 16 vCPUs (AMD EPYC, Intel Xeon).", "r²SCAN+rVV10 single points in our DFT code, with a search for lower electronic states and Bader charges (96 atoms): 593 s on 8 vCPUs (AMD EPYC).", "the phases, bands and saddle relaxed again in r²SCAN, in our DFT code, with steps from PET-MAD (96 atoms): 307 s on 8 vCPUs (AMD EPYC).", "r²SCAN single points in our DFT code, with a search for lower electronic states (96 atoms): 49 s on 8 vCPUs (AMD EPYC 9755).", "the phases, bands and saddle relaxed again in PBEsol, in our DFT code, with steps from PET-MAD (96 atoms): 778 s on 8 vCPUs (AMD EPYC).", "PBEsol single points in our DFT code, with a search for lower electronic states (96 atoms): 39 s on 8 vCPUs (AMD EPYC 9755).", "the phases, bands and saddle relaxed again in LDA, in our DFT code, with steps from PET-MAD (96 atoms): 702 s on 8 vCPUs (AMD EPYC).", "LDA single points in our DFT code, with a search for lower electronic states (96 atoms): 47 s on 8 vCPUs (Intel Xeon).", "HSE06 single points in our DFT code, with a search for lower electronic states (96 atoms): 22 s on one H100.", "r²SCAN+rVV10 single points in our DFT code, with a search for lower electronic states and Berry phases (96 atoms): 460 s on 8 vCPUs (Intel Xeon).", "r²SCAN single points in our DFT code, with a search for lower electronic states and Berry phases (96 atoms): 109 s on 8 vCPUs (AMD EPYC 9755).", "PBEsol single points in our DFT code, with a search for lower electronic states and Berry phases (96 atoms): 86 s on 8 vCPUs (AMD EPYC 9755).", "LDA single points in our DFT code, with a search for lower electronic states and Berry phases (96 atoms): 157 s on 8 vCPUs (AMD EPYC)."]}